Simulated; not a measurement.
{"formula": "RbLuMgTe3", "space_group": "P2_1/m", "property": "orbital make-up of the electronic states", "method": {"name": "r²SCAN+rVV10, with Löwdin's projections of the states", "program": "our DFT code", "known_error": "In our tests on 61 crystals, our DFT code and VASP agreed within 0.05 eV on a centre and 1 point on a share nine times in ten, but another choice of orbitals often changes a share by 10 to 60% of itself, and typically moves a centre by 0.1 eV, or by 0.3 for an early metal's d and 0.7 for a metal's p."}, "notes": ["Our DFT code projects the states on free atoms' orbitals, made orthogonal by Löwdin's method, and our own script averages over energy, so counts and shares are approximate.", "A shell's centre is the mean energy of the middle 80% of its filled states, over all its element's atoms, and its marks are the means around their 10% and 90% points. Its count includes its share of the bonds, so a formally empty shell has one too.", "Energies are from the valence-band top, and states are counted down to −12 eV, or −17 for Rb 4p, Lu 5d, Te 5s and Te 5p. A shell may have gaps between its marks, so its centre is a mean and needn't be a level. Weight in a distant band can pull a mark far out, and the centre too.", "The shares of the highest filled and the lowest empty state are means over any states that are degenerate with them. Those within 0.3 eV can differ, since a flatter band nearby can outweigh that state.", "The rest of the states lies in shells that aren't named, such as most elements' outer s, or in no orbital, as between the atoms. Most metals' empty p shells aren't projected on, so their neighbours' counts and shares take in part of that weight.", "The d shell of Lu is wide enough to take in part of the neighbours' states, so its weight in the filled states can be too high.", "r²SCAN puts Lu's filled 4f levels too high, so their centre is too shallow.", "These states are calculated without spin–orbit coupling, which would split Lu 4f, Rb 4p and Te 5p.", "The remaining notes are on the crystal's structure and ground state.", "The gap in r²SCAN+rVV10 is typically 20 to 30% too narrow, by our tests.", "With spin–orbit coupling a gap in r²SCAN+rVV10 is usually too narrow, so it needn't be nearer the real one than the gap without."], "structure": {"cell": {"a": 9.627, "b": 4.442, "c": 10.608, "beta": 108.8}, "sites": [["Rb", "2e", 0.2149, 0.25, 0.2446], ["Lu", "2e", 0.6694, 0.25, 0.132], ["Mg", "2e", 0.0841, 0.25, 0.6119], ["Te", "2e", 0.1144, 0.25, 0.8752], ["Te", "2e", 0.5312, 0.25, 0.8385], ["Te", "2e", 0.7807, 0.25, 0.4561]], "relaxed_in": "r²SCAN+rVV10", "starting_structure": "a calculated one from the Open Quantum Materials Database"}, "values": {"filled_shells": {"Rb 4p": {"electrons_per_atom": 6.0, "centre_eV": -11.12, "lower_mark_eV": -11.3, "upper_mark_eV": -10.7}, "Lu 5d": {"electrons_per_atom": 1.9, "centre_eV": null, "lower_mark_eV": null, "upper_mark_eV": -1.0}, "Lu 4f": {"electrons_per_atom": 14.0, "centre_eV": -4.82, "lower_mark_eV": -4.8, "upper_mark_eV": -4.8}, "Te 5s": {"electrons_per_atom": 1.8, "centre_eV": -10.27, "lower_mark_eV": -11.0, "upper_mark_eV": -8.8}, "Te 5p": {"electrons_per_atom": 4.9, "centre_eV": -1.8, "lower_mark_eV": -3.4, "upper_mark_eV": -0.7}}, "shares_within_0.3_eV_of_the_valence_band_top_percent": {"Te 5p": 93, "Lu 5d": 4, "the rest": 3}, "shares_within_0.3_eV_of_the_conduction_band_bottom_percent": {"Lu 5d": 72, "Te 5p": 7, "Te 5s": 1, "the rest": 20}, "shares_of_the_highest_filled_state_percent": {"Te 5p": 96, "Lu 5d": 1, "the rest": 2}, "shares_of_the_lowest_empty_state_percent": {"Lu 5d": 70, "Te 5p": 4, "the rest": 25}}, "ground_state": {"method": "r²SCAN+rVV10", "program": "our DFT code", "energy_above_hull_meV_per_atom": 23, "magnetic_order": "none"}, "notes_on_the_results": {"notes": ["Part of Lu 5d lies far down, among the s bands, which pull its lower mark down to −9.9 eV, and can pull its centre too, which comes out at −2.71 eV, so neither is given as a value.", "The highest energy at which Rb 4p holds most of the states is −10.89 eV, with no empty range between that and the next filled states."]}, "run_times": {"this_property": ["Our DFT code, r²SCAN+rVV10 single point with density of states (12 atoms, 54 k-points, 468-point k-mesh for the density of states): 33 s on 16 vCPUs (AMD EPYC)."]}}